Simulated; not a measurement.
{"material": "amorphous As₃₇Sb₂₂Te₄₁", "family": "infrared chalcogenide glasses", "design": {"base": "Te", "second": "Sb", "second_percent": 22, "third": "As", "third_percent": 37, "fourth": null, "fourth_percent": 0}, "nominal_atomic_percent": {"As": 37.0, "Sb": 22.0, "Te": 41.0}, "method": "A learned potential (a NEP) cooled 6 melts of about 100 atoms (starting temperature 1200 K) at 0.7 K/ps, under 0.3 GPa, and another, PET-MAD, annealed them. r²SCAN+rVV10 then relaxed each glass's atoms and volume at 0 K. The melts were cooled under a load, which was chosen to bring six trial glasses near their measured densities. So fast a quench leaves more disorder than a real glass has, and the composition may really crystallise or unmix. VASP then calculated the cells in r²SCAN+rVV10 at one k-point, without spin. A cell counts as relaxed if no force is over 0.15 eV/Å. A learned potential proposes how the ions follow a strain or a field, and directions in which it slides are pinned. That can leave one cell's modulus a fifth too high. The moduli are Voigt's averages, an upper bound. Neighbours are counted within 0.4 Å of the sum of their covalent radii but not across four-membered rings, and their means are over the atoms. The mean bond length averages each kind of bond's median. The formation energy is from the elements' crystals and molecules, whose runs had their own cutoff and k-meshes, with no correction. The electrons' responses are plain r²SCAN's. The spectrum is of independent electrons on a finer mesh, with the empty bands raised by HSE06's shift. Tauc's line is fitted where α is 100,000 to 400,000 per cm. The index is at 1550 nm, from that spectrum alone. The index leaves out the defects' absorption, below the Tauc gap or under 0.25 eV in r²SCAN. A nearly gapless cell's index can be a fifth from the others'.", "check_against_measurements": {"summary": "Against measurements on chalcogenide films and glasses, this method's mean error, and its root-mean-square error in a change, were: density 3% low and 4% (32 cases, and 1 with no value); Young's modulus 14% low and 20% (32 cases); index 7% high and 11% (18 cases); dielectric constant κ 4% high and 24% (8 cases, and 2 with no value); Tauc gap 22% low and 29% (27 cases). Over amorphous materials of all sorts, they were 1% high and 2% for 50 bond lengths, and 1% high and 13% for 53 coordination numbers. Between like materials the Tauc gap did no better than predicting no change. There were too few cases to judge dielectric constant κ. No formation energy or thermal conductivity was compared.", "properties": {"density": {"bar": "met", "least_change_taken_as_resolved": "10%"}, "Young's modulus": {"bar": "missed, with an error in a change of 20%, against a bar of 13% and 44% for predicting no change", "least_change_taken_as_resolved": "22%"}, "refractive index": {"bar": "missed, with an error in a change of 11%, against a bar of 3.5% and 22% for predicting no change", "least_change_taken_as_resolved": "13%"}, "mean bond length": {"bar": "missed, with an error in a change of 2.7% among films, against a bar of 2% and 22% for predicting no change", "least_change_taken_as_resolved": "4%"}, "mean coordination number": {"bar": "missed, with an error in a change of 13% (15% among films), against a bar of 10% and 69% for predicting no change", "least_change_taken_as_resolved": "17%"}}, "failed": {"Tauc gap, between like materials": "an error in a change of 29%, against a bar of 9% and 24% for predicting no change"}}, "remarks": ["Tauc's line is fitted to the cells' mean r²SCAN spectrum of independent electrons, raised by that much, where α is 100,000 to 400,000 cm⁻¹."], "density_g_per_cm3": {"mean": 5.558, "standard_error": 0.031, "cells": 6}, "youngs_modulus_gpa": {"mean": 21.945, "standard_error": 0.747, "cells": 6}, "refractive_index": {"mean": 4.7, "standard_error": 0.069, "cells": 4}, "tauc_gap_ev": {"mean": 0.645, "standard_error": 0.057, "cells": 4}, "mean_coordination": {"mean": 2.697, "standard_error": 0.016, "cells": 6}, "mean_bond_length_angstrom": {"mean": 2.714, "standard_error": 0.004, "cells": 6}, "formation_energy_ev_per_atom": {"mean": 0.067, "standard_error": 0.002, "cells": 6}, "reuss_lower_bound_on_youngs_modulus_gpa": 19.905, "neighbours": {"As": {"As": {"number": 1.928, "median_distance_angstrom": 2.489}, "Sb": {"number": 0.419, "median_distance_angstrom": 2.708}, "Te": {"number": 0.68, "median_distance_angstrom": 2.65}}, "Sb": {"As": {"number": 0.705, "median_distance_angstrom": 2.708}, "Sb": {"number": 0.136, "median_distance_angstrom": 2.927}, "Te": {"number": 2.386, "median_distance_angstrom": 2.881}}, "Te": {"As": {"number": 0.614, "median_distance_angstrom": 2.65}, "Sb": {"number": 1.28, "median_distance_angstrom": 2.881}, "Te": {"number": 0.22, "median_distance_angstrom": 2.846}}}, "spectrum": {"note": "Near and below the gap it includes the defect states that so fast a quench leaves.", "photon_energy_ev": [0.1, 0.6, 1.1, 1.6, 2.1, 2.6, 3.1, 3.6], "epsilon_2": [0.0, 7.597, 7.47, 14.78, 19.368, 19.936, 18.474, 16.192]}, "notes_on_the_results": {"remarks": ["Cell 1 gave no response to a field. Its Born charges missed their sum rule by over 0.1 e an atom, as a stalled run's can, and it is left out.", "Cell 2 gave no response to a field. Its gap in r²SCAN is under 0.25 eV, which is too narrow for a finite field.", "Cell 3 gave no response to a field. Its gap in r²SCAN is under 0.25 eV, which is too narrow for a finite field.", "Cell 4 gave no response to a field. The electrons didn't reach self-consistency.", "HSE06's highest filled and lowest empty levels at Γ, which may be a defect's, lie 0.68, 0.39, 0.46, 0.93 eV apart in the cells. It puts the six levels on each side of the gap 0.27 eV further apart, on average, than r²SCAN does.", "The cells' own indices are 4.851, 4.759, 4.710, 4.551, and those cells' mean density is 5.592 g/cm³.", "These cells' mean spectrum absorbs at the index's wavelength (α is about 50,000 cm⁻¹), so that figure is the real part."]}, "run_times": ["melt and quench on a learned NEP in LAMMPS, and an anneal on PET-MAD-S 1.6, 6 runs (98 to 102 atoms): 681 to 878 s each on 4 vCPUs (AMD EPYC, Intel Xeon).", "r²SCAN+rVV10 relaxation in VASP, 6 runs (98 to 102 atoms): 730 to 2,977 s each on 16 vCPUs (AMD EPYC, Intel Xeon).", "r²SCAN response to a field in VASP (98 atoms): 2,263 s on 16 vCPUs (Intel Xeon).", "r²SCAN+rVV10 elastic constants in VASP, 6 runs (98 to 102 atoms): 974 to 1,740 s each on 16 vCPUs (AMD EPYC, Intel Xeon).", "HSE06 levels in VASP, 4 runs (98 to 102 atoms): 134 to 435 s each on 16 vCPUs (AMD EPYC, Intel Xeon).", "r²SCAN optical spectrum in VASP, 4 runs (98 to 102 atoms): 407 to 727 s each on 16 vCPUs (AMD EPYC, Intel Xeon).", "r²SCAN response to a field in VASP, with no result, 3 runs: 140 to 8,031 s each on 16 vCPUs (AMD EPYC, Intel Xeon)."]}